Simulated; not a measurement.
{"formula": "CeIrGe", "space_group": "Pnma", "property": "optical response and colour of a metal", "method": {"name": "r²SCAN", "program": "dft", "known_error": "In our tests on 21 metals, its reflectance near 633 nm missed the measured one by 4 percentage points in the median, but by 19 to 28 in copper, TiN and AuAl₂, and in an earlier test by 38 in VN."}, "notes": ["The spectrum is that of independent particles, without local fields or spin–orbit coupling. The free electrons' damping isn't calculated, but taken as 0.1 eV. The transitions between bands are smeared by 0.1 eV, and their lifetimes, which would smooth peaks and dips, are left out.", "A reflectance is a flat surface's at normal incidence, and the colour is that of its mirror reflection in daylight. They and ε are means over polarisations. The film is free-standing and has that mean ε, and the sunlight is AM1.5G. The sphere is far smaller than the wavelength, and a value for a range is a mean over photon energy.", "These are the figures of the magnetic order that is given, and can change much with that order. The plasma energy and colour can be far off if the moments are false. Correlation, which makes the electrons of a narrow f band heavier, is left out, so the real plasma energies are probably lower. r²SCAN misplaces the f levels of Ce, so the transitions from or to them are unreliable.", "The lowest plasmon is taken as the first energy at which ε₁ rises through zero with an ε₂ under 2, or under 5 if that zero is sharp. The strongest peak of energy loss can lie far higher. Over 8 eV ε₁ often grazes zero, so the plasmon can be many eV wide, and another zero could have counted. Its energy hasn't been tested against measurement.", "The remaining notes are on the crystal's structure and ground state.", "r²SCAN leaves the 4f electron of trivalent Ce at the Fermi level, which can make an insulator a metal. A partly filled 4f shell has several states in r²SCAN, and a calculation can end in one that is up to 0.1 eV per atom above the lowest.", "r²SCAN can give a metal moments that are too large, or that the real one lacks, and can choose the wrong order."], "structure": {"cell": {"a": 7.11, "b": 4.407, "c": 7.54}, "sites": [["Ce", "4c", 0.016, 0.25, 0.1992], ["Ir", "4c", 0.2874, 0.25, 0.9109], ["Ge", "4c", 0.176, 0.25, 0.5834]], "relaxed_in": "r²SCAN", "starting_structure": "a measured one from the Crystallography Open Database"}, "values": {"unscreened_plasma_energy_of_free_electrons_eV": 2.46, "least_unscreened_plasma_energy_over_polarisations_eV": 2.28, "polarisation_of_plasmon_and_onset": "along b", "lowest_plasmon_eV": 16.03, "interband_onset_eV": null, "reflectance_percent": {"450 nm": 47, "550 nm": 53, "633 nm": 53, "650 nm": 53}, "permittivity_at_633_nm": {"ε1": 3.4, "ε2": 22}, "interband_ε2": {"0.5 eV": 57, "0.75 eV": 45, "1 eV": 34, "1.25 eV": 30, "1.5 eV": 26, "2 eV": 22, "3 eV": 14, "5 eV": 9.7}, "colour_CIELAB": {"L*": 77, "a*": -1, "b*": 5, "C*": 5}, "sunlight_absorbed_by_an_opaque_piece_percent": 45, "daylight_through_a_10_nm_film_percent": 23, "width_of_hyperbolic_range_eV": 0.0, "absorption_of_a_small_sphere_in_water_um2_per_um3": {"400 to 700 nm": 14, "700 to 1350 nm": 4.9}, "mean_interband_ε2_from_800_to_2500_nm": 37}, "ground_state": {"method": "r²SCAN", "program": "dft", "energy_above_hull_meV_per_atom": 0, "magnetic_order": "ferromagnetic"}, "notes_on_the_results": {"notes": ["The free electrons' plasma energy is 2.46 eV (2.5 along a, 2.6 along b and 2.3 along c). The plasmon is given for light polarised along b, where the crystal conducts best. That polarisation's ε₁ first rises through zero at 0.43 eV, but with an ε₂ of 71 that is too damped to count as a plasmon. The lowest zero that is sharp, or has little loss, is the plasmon at 16.03 eV.", "For light polarised along b, the ε₂ of the transitions between bands is already over 1 at 0.3 eV, the lowest energy that is looked at, so no onset is given. A clear window, in which it stays under 1 just above the plasmon, is looked for only where the plasmon lies under 5 eV.", "At 633 nm, depending on the polarisation, it reflects 51% along a, 56% along b and 51% along c, a contrast of 6 points by the unrounded values.", "The absorption of a small sphere of it in water has no strong, clear peak between 0.5 and 5 eV, but rises to 49 μm² per μm³ by 5 eV. The sphere's plasmon needs ε₁ near −3.5 and a small ε₂.", "From 3.11 eV to 3.85 eV, ε₁ is negative for one polarisation and positive for another, and that is the widest of several such stretches. But to count as hyperbolic it has to be larger in size than ε₂ in both, and no such range is 0.05 eV wide. Within that stretch it comes nearest at 3.62 eV, where ε is 0.45 + 11i along a, 1.3 + 13i along b and −1.4 + 14i along c."]}, "run_times": {"this_property": ["r²SCAN single point with independent-particle optics (12 atoms, 384 k-points, 137 empty bands, spin-polarised): 2.8 h on 16 vCPUs (AMD EPYC)."]}}